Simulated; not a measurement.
{"formula": "Bi12VO20", "space_group": "I23", "property": "orbital make-up of the electronic states", "method": {"name": "r²SCAN+U (U = 1 eV on V), with Löwdin's projections of the states", "program": "our DFT code", "known_error": "In our tests on eleven compounds of Cr to Ni, VASP's U, which acts on other orbitals than our DFT code's, gave the d states 1 to 9 points more of the valence edge, in one made the lowest empty state another band's, and moved the d states' centre up by up to 0.4 eV and the anion's p down by up to 0.6 in the five where those were compared, while another choice of orbitals often changes a share by 10 to 60% of itself."}, "notes": ["Our DFT code projects the states on free atoms' orbitals, made orthogonal by Löwdin's method, and our own script averages over energy, so counts and shares are approximate.", "A shell's centre is the mean energy of the middle 80% of its filled states, over all its element's atoms, and its marks are the means around their 10% and 90% points. Its count includes its share of the bonds, so a formally empty shell has one too.", "What a shell has below the lowest energy that is counted, as in the 2s bands of N, O and F, is left out, so its count can be short.", "Energies are from the Fermi level, and states are counted down to −12 eV, or −17 for Bi 6s. A shell may have gaps between its marks, so its centre is a mean and needn't be a level. Weight in a distant band can pull a mark far out, and the centre too.", "The U lowers the filled states of the shell that it acts on and raises the empty ones, so these figures depend on its size.", "Densities of states are of both spins, and are converged to about 5%, except beside narrow peaks and in dips. Those at the Fermi level are averaged over about 0.1 eV, so beside a steep edge they take in its tail.", "The rest of the states lies in shells that aren't named, such as most elements' outer s, or in no orbital, as between the atoms. Most metals' empty p shells aren't projected on, so their neighbours' counts and shares take in part of that weight.", "These states are calculated without spin–orbit coupling, which would split Bi 6p."], "caution": "The crystal's structure or ground state is in some doubt; see the notes after the results.", "structure": {"cell": {"a": 10.256}, "sites": [["Bi", "24f", 0.0222, 0.1765, 0.6764], ["V", "2a", 0, 0, 0], ["O", "8c", 0.0971, 0.0971, 0.0971], ["O", "8c", 0.3022, 0.3022, 0.3022], ["O", "24f", 0.0091, 0.3667, 0.2524]], "relaxed_in": "r²SCAN+U (U = 1 eV on V)", "starting_structure": "a guess, made by putting other elements into another crystal's structure, and relaxing or resizing it with learned potentials"}, "values": {"filled_shells": {"Bi 6s": {"electrons_per_atom": 1.7, "centre_eV": -11.24, "lower_mark_eV": -13.0, "upper_mark_eV": -4.2}, "Bi 6p": {"electrons_per_atom": 1.4, "centre_eV": -6.28, "lower_mark_eV": -7.8, "upper_mark_eV": -3.7}, "V 3d": {"electrons_per_atom": 2.9, "centre_eV": -6.34, "lower_mark_eV": -7.4, "upper_mark_eV": -4.7}, "O 2p": {"electrons_per_atom": 4.8, "centre_eV": -5.39, "lower_mark_eV": -7.4, "upper_mark_eV": -3.8}}, "states_at_the_fermi_level_per_eV_per_atom": 0.22, "mean_states_per_eV_per_atom_in_ranges_from_the_fermi_level": {"−1.5 to 0 eV": 0.021, "−0.3 to 0 eV": 0.11, "0 to 0.3 eV": 0.34, "0 to 1.5 eV": 0.42}, "shares_at_the_fermi_level_percent": {"Bi 6p": 54, "V 3d": 15, "O 2p": 15, "Bi 6s": 3, "the rest": 13}, "states_at_the_fermi_level_per_eV_per_atom_of_its_element": {"Bi 6s": 0.019, "Bi 6p": 0.33, "V 3d": 1.09, "O 2p": 0.054}}, "ground_state": {"method": "r²SCAN+U", "program": "our DFT code", "energy_above_hull_meV_per_atom": 15, "magnetic_order": "none"}, "notes_on_the_results": {"notes": ["Within 1.5 eV of the Fermi level the density of states, per eV and atom and averaged over about 0.1 eV, is highest (0.63) at +1.20 eV. Unaveraged, it is under 0.002, as in a gap or a very light band, from about −3.24 to −0.34 eV.", "The remaining notes are on the crystal's structure and ground state.", "Another structure of this formula, one built by analogy with a form of Bi₁₂ZnO₂₀, in space group I222, which starts out like the crystal and relaxes to a lower minimum, lies 7 meV per atom below the crystal.", "The ground state's Fermi level lies about 0.3 eV above a gap of about 2.9 eV, with 1 electron between them for every 33 atoms. A functional without exact exchange, or a high symmetry, can spread out a carrier that the real crystal traps.", "The crystal comes out as a metal with its U, which suits insulators: a U favours moments, and an order of charges or orbitals that would open a gap can be missed.", "Spin–orbit coupling takes the ground state's density of states at the Fermi level from 0.22 to 0.16 per eV per atom."]}, "run_times": {"this_property": ["Our DFT code, r²SCAN+U single point with density of states (33 atoms, 5×5×5 k-mesh, 9×9×9 k-mesh for the density of states): 64 s on 16 vCPUs (AMD EPYC)."]}}